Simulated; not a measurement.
{"formula": "CuZn2AlS4", "space_group": "I-42m", "property": "point defect", "of": {"defect": "Li on Zn's site"}, "method": {"name": "HSE06 supercell at one k-point, with the atoms held where r²SCAN left them after a search in PBEsol, and corrected for its size", "program": "VASP 6.6.1, with our DFT code for the band gap and the permittivities, and pydefect 0.10.1 for the correction", "known_error": "Only two deep acceptors' levels were checked, which were 0.06 and 0.13 eV deeper than measured; it binds localised holes less deeply than our study in r²SCAN, by up to 2 eV in the widest gaps."}, "notes": ["Charges from +1 to −1 were calculated, in a supercell of 48 atoms whose images lie 10.0 Å apart. There, at one mean-value k-point, away from Γ, VASP relaxed seven defect structures with PBEsol, and then, with r²SCAN, the best at each charge that the defect held. A relaxation stops, often at its first step in the second functional, once it is predicted to gain under 4 meV more in the first or 8 meV in the second, and that gain is counted. One that runs out of steps may have up to 50 meV left. The size correction (after Kumagai and Oba) uses a static permittivity of 8.3.", "Only the nearest neighbours are listed, so longer bonds may be left out.", "The remaining notes are on the crystal's structure and ground state.", "r²SCAN puts Cu's and Ag's filled d levels too high, so such a compound's gap is typically 0.6 to 1.1 eV too narrow, and can close."], "caution": "Some of these results are doubtful; see the notes after them.", "structure": {"cell": {"a": 5.343, "c": 10.63}, "sites": [["Cu", "2a", 0, 0, 0], ["Zn", "4d", 0, 0.5, 0.25], ["Al", "2b", 0, 0, 0.5], ["S", "8i", 0.2463, 0.2463, 0.3786]], "relaxed_in": "r²SCAN", "starting_structure": "a calculated one, made by putting other elements into a structure from the Materials Project or the Crystallography Open Database and relaxing it with the learned potential PET-OMat"}, "values": {"host_band_gap_eV": 3.08, "stable_charges": [0, -1], "further_charges_may_be_stable": true, "transition_levels": [{"charges": "0/-1", "above_valence_band_eV": 0.34, "below_conduction_band_eV": 2.75}]}, "ground_state": {"method": "r²SCAN", "program": "our DFT code", "energy_above_hull_meV_per_atom": 1, "magnetic_order": "none"}, "notes_on_the_results": {"notes": ["VASP then ran HSE06 on three of the defect's structures and on the perfect cell, with the atoms held. Those are the states that were stable in r²SCAN or might become so, and the hybrid hasn't tested any other charge. The valence-band top is the perfect cell's highest level, moved by r²SCAN's step from its k-point to the true top, and the gap of 3.1 eV is HSE06's by our DFT code.", "As the Fermi level rises through the gap, the defect's charge goes from 0 to −1. (0/−1) lies 0.34 eV above the valence-band top and 2.75 eV below the conduction-band bottom. No positive state was found to be stable in the gap (but no starting structure put a second hole into the first one's distortion).", "Counting from the valence-band top, the study from r²SCAN's energies, in the same gap, has (0/−1) at 0.55 eV. That study's energy at a charge of 0 isn't plain r²SCAN's, whose self-interaction tends to spread a carrier. The trapped hole's energy is taken from its orbital, as calculated in the same structure without that carrier.", "At a charge of −1, it has 4 S at 2.37 Å, where Zn had 4 S at 2.33 Å. At a charge of 0, with one unpaired electron and 50% of the atoms' spin on one Cu, it has 4 S at 2.35 to 2.44 Å, where Zn had 4 S at 2.33 Å.", "With self-interaction taken out, the study in r²SCAN traps a hole 0.55 eV from the valence-band top, at a charge of 0. Methods can differ by half an eV or more on such a carrier, even on one structure.", "HSE06 often makes so wide a gap too narrow, by a few tenths of an eV or, in the widest, by over 2 eV, so levels may lie further from one edge or both than is given, and one just inside the true gap may be missed."]}, "run_times": {"this_property": ["Our DFT code, r²SCAN single point (8 atoms, 75 k-points): 4 s on 4 vCPUs (AMD EPYC).", "Our DFT code, HSE06 single point (8 atoms, 75 k-points): 24 s on 16 vCPUs (AMD EPYC).", "Our DFT code, r²SCAN single point with band energies (8 atoms, 147 k-points, bands at 4 k-points): 7 s on 4 vCPUs (AMD EPYC).", "Our DFT code, r²SCAN DFPT Γ-point phonons, permittivity and Born charges with their ground state (8 atoms, 5×5×5 k-mesh, further k-points of its own for the field's response): 45 s on 4 vCPUs (AMD EPYC 9R45).", "pydefect, finite-size charge corrections, 10 runs: 2 to 3 s each on 4 vCPUs (AMD EPYC), summing to 26 s.", "Its runs, timed or not, include those on the perfect crystal, and the semilocal search for the defect's structures."]}}